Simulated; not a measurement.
{"formula": "Cr6MnFe", "space_group": "P4/mmm", "property": "orbital make-up of the electronic states", "method": {"name": "r²SCAN, with Löwdin's projections of the states", "program": "our DFT code", "known_error": "In our tests on 61 crystals, our DFT code and VASP agreed within 0.05 eV on a centre and 1 point on a share nine times in ten, but another choice of orbitals often changes a share by 10 to 60% of itself, and typically moves a centre by 0.1 eV, or by 0.3 for an early metal's d and 0.7 for a metal's p."}, "notes": ["Our DFT code projects the states on free atoms' orbitals, made orthogonal by Löwdin's method, and our own script averages over energy, so counts and shares are approximate.", "A shell's centre is the mean energy of the middle 80% of its filled states, over all its element's atoms, and its marks are the means around their 10% and 90% points. Its count includes its share of the bonds, so a formally empty shell has one too.", "Energies are from the Fermi level, and states are counted down to −12 eV, or −17 for Cr 3d. A shell may have gaps between its marks, so its centre is a mean and needn't be a level. Weight in a distant band can pull a mark far out, and the centre too.", "Densities of states are of both spins, and are converged to about 5%, except beside narrow peaks and in dips. Those at the Fermi level are averaged over about 0.1 eV, so beside a steep edge they take in its tail.", "The rest of the states lies in shells that aren't named, such as most elements' outer s, or in no orbital, as between the atoms. Most metals' empty p shells aren't projected on, so their neighbours' counts and shares take in part of that weight.", "The remaining notes are on the crystal's structure and ground state.", "r²SCAN puts the magnetic metals Cr, Fe and Co too low in energy beside many of their compounds, so one that has been made can seem unstable, most of all where that element is among its competing phases.", "r²SCAN can give a metal moments that are too large, or that the real one lacks, and can choose the wrong order.", "r²SCAN's large moments on Cr made several metals' volumes over 5% too large in our tests."], "values": {"filled_shells": {"Cr 3d": {"electrons_per_atom": 5.1, "centre_eV": -2.81, "lower_mark_eV": -4.4, "upper_mark_eV": -1.5}, "Mn 3d": {"electrons_per_atom": 5.6, "centre_eV": -3.57, "lower_mark_eV": -4.7, "upper_mark_eV": -1.8}, "Fe 3d": {"electrons_per_atom": 6.7, "centre_eV": -2.76, "lower_mark_eV": -4.2, "upper_mark_eV": -1.3}}, "states_at_the_fermi_level_per_eV_per_atom": 0.36, "mean_states_per_eV_per_atom_in_ranges_from_the_fermi_level": {"−1.5 to 0 eV": 0.4, "−0.3 to 0 eV": 0.23, "0 to 0.3 eV": 1.2, "0 to 1.5 eV": 1.65}, "shares_at_the_fermi_level_percent": {"Cr 3d": 65, "Fe 3d": 20, "Mn 3d": 7, "the rest": 9}, "states_at_the_fermi_level_per_eV_per_atom_of_its_element": {"Cr 3d": 0.31, "Mn 3d": 0.19, "Fe 3d": 0.56}}, "structure": {"cell": {"a": 4.168, "c": 5.893}, "sites": [["Cr", "1a", 0, 0, 0], ["Cr", "1d", 0.5, 0.5, 0.5], ["Cr", "4i", 0, 0.5, 0.247], ["Mn", "1b", 0, 0, 0.5], ["Fe", "1c", 0.5, 0.5, 0]], "relaxed_in": "r²SCAN", "starting_structure": "a calculated one from the Open Quantum Materials Database"}, "ground_state": {"method": "r²SCAN", "program": "our DFT code", "energy_above_hull_meV_per_atom": 124, "magnetic_order": "ferrimagnetic"}, "notes_on_the_results": {"notes": ["Within 1.5 eV of the Fermi level the density of states, per eV and atom and averaged over about 0.1 eV, is highest (2.29) at +1.25 eV. Within 1.5 eV of the Fermi level it is lowest (0.15) at −0.65 eV."]}, "run_times": {"this_property": ["Our DFT code, r²SCAN single point with density of states (8 atoms, 486 k-points, 2,816-point k-mesh for the density of states, spin-polarised): 39 s on 16 vCPUs (AMD EPYC)."]}}